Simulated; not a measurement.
{"formula": "Ca2HfIr4Ge3", "space_group": "P-4m2", "property": "electric field gradients and quadrupole couplings", "method": {"name": "r²SCAN", "program": "dft", "known_error": "These runs use's own PAW data, which differ from the ground state's."}, "notes": ["The gradients are for atoms at rest. Vzz is the tensor's principal value of largest size. A coupling is the size of eQVzz/h, for the isotope's tabulated quadrupole moment Q (Stone, IAEA, INDC(NDS)-0833, 2021). A site's number counts its element's sites in the structure's order.", "Spin–orbit coupling is left out, which can move the gradients at and beside Hf and Ir. In our tests it moved some heavy elements' by next to nothing, and Bi's in Bi₂Se₃ by over half."], "caution": "Some of these results are doubtful; see the notes after them.", "values": {"sites": {"Ca": {"Vzz_1e21_V_per_m2": 0.5, "asymmetry": 0.5, "isotope": "43Ca", "quadrupole_coupling_size_MHz": 0.491, "highest_NQR_line_MHz": 0.102}, "Hf": {"Vzz_1e21_V_per_m2": 1.63, "asymmetry": 0.0, "isotope": "177Hf", "quadrupole_coupling_size_MHz": 133, "highest_NQR_line_MHz": 28.4}, "Ir1": {"Vzz_1e21_V_per_m2": 19.2, "asymmetry": 0.0, "Vzz_axis": "along c", "isotope": "191Ir", "quadrupole_coupling_size_MHz": 379, "highest_NQR_line_MHz": 190}, "Ir2": {"Vzz_1e21_V_per_m2": 15.3, "asymmetry": 0.0, "Vzz_axis": "along c", "isotope": "191Ir", "quadrupole_coupling_size_MHz": 301, "highest_NQR_line_MHz": 151}, "Ir3": {"Vzz_1e21_V_per_m2": 27.8, "asymmetry": 0.87, "Vzz_axis": "at right angles to c", "isotope": "191Ir", "quadrupole_coupling_size_MHz": 548, "highest_NQR_line_MHz": 307}, "Ge1": {"Vzz_1e21_V_per_m2": 0.6, "asymmetry": 0.0, "isotope": "73Ge", "quadrupole_coupling_size_MHz": 2.86, "highest_NQR_line_MHz": 0.476}, "Ge2": {"Vzz_1e21_V_per_m2": -5.4, "asymmetry": 0.07, "isotope": "73Ge", "quadrupole_coupling_size_MHz": 25.6, "highest_NQR_line_MHz": 4.26}}}, "structure": {"cell": {"a": 4.149, "c": 10.852}, "sites": [["Ca", "2g", 0, 0.5, 0.2686], ["Hf", "1a", 0, 0, 0], ["Ir", "1c", 0.5, 0.5, 0.5], ["Ir", "1d", 0, 0, 0.5], ["Ir", "2g", 0, 0.5, 0.855], ["Ge", "1b", 0.5, 0.5, 0], ["Ge", "2g", 0, 0.5, 0.6242]], "relaxed_in": "r²SCAN", "starting_structure": "a calculated one from the Alexandria database"}, "ground_state": {"method": "r²SCAN", "program": "dft", "energy_above_hull_meV_per_atom": 22, "magnetic_order": "none"}, "notes_on_the_results": {"notes": ["By Löwdin's projections in the DFT code, Ir1's d orbitals hold 8.13 electrons, and dxy + dx²−y² − (dxz + dyz)/2 − dz² is −0.22, with z along the axis of Vzz; Ir2's d orbitals hold 8.12 electrons, and dxy + dx²−y² − (dxz + dyz)/2 − dz² is −0.20, with z along the axis of Vzz; Ir3's d orbitals hold 8.14 electrons, and dxy + dx²−y² − (dxz + dyz)/2 − dz² is −0.06, with z along the axis of Vzz. These counts move charge from anions to cations, so they compare only between sites with like neighbours, and to about 0.03 electron. A positive imbalance makes Vzz more positive, but uneven p orbitals, which aren't counted, often outweigh it.", "The gradient at Ir1, Ir2 and Ir3 is less sure than the known error says.", "At Ca, Hf, Ge1 and Ge2, a coarser mesh of k-points may change the gradient by up to a quarter, or by 0.04 × 10²¹ V/m² where it is small.", "Where the asymmetry is near 1, Vzz's sign and axis say little."]}, "run_times": {"this_property": ["r²SCAN single point with electric field gradients (10 atoms, 2,250 k-points): 82 s on 4 vCPUs (Intel Xeon).", "r²SCAN single point with electric field gradients on a coarser k-mesh as a check (10 atoms, 968 k-points): 88 s on 4 vCPUs (Intel Xeon).", "r²SCAN single point (10 atoms, 486 k-points): 46 s on 4 vCPUs (AMD EPYC).", "Together these used 14 vCPU-minutes."]}}